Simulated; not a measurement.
{"formula": "SiC", "space_group": "P6_3mc", "property": "point defect", "of": {"defect": "interstitial W"}, "method": {"name": "DD-RSH-CAM supercell at one k-point, with the atoms relaxed from where r²SCAN left them after a search in PBEsol, and corrected for its size, with r²SCAN's changes of energy in a larger supercell of 184 atoms", "program": "VASP 6.6.1, with our DFT code for the band gap and the permittivities, and pydefect 0.10.1 for the correction", "known_error": "Only four levels of V to Ni in semiconductors were checked, which were 0.5 eV from measured ones on average and up to 1.2; those tests had no larger supercell, no relaxation in the hybrid and no 4d or 5d guest. This method failed a later check on impurities of many sorts, though it would have passed without the cases in Ge. It missed 6 of 24 measured levels, and we allowed at most a fifth. With each missed one put at a band edge, it was off by 19% of the gap on average, and a guess of mid-gap by 28%. That leaves out 82 more, which it hadn't settled or hadn't been run for. Of the 17 in hosts other than Ge it missed 3, and was off by 14%, against that guess's 25%."}, "notes": ["Charges from +6 to −2 were calculated, in a supercell of 96 atoms whose images lie 10.1 Å apart. There, at one mean-value k-point, away from Γ, VASP relaxed 45 defect structures with PBEsol, and then, with r²SCAN, the best at each charge that the defect held. A relaxation stops, often at its first step in the second functional, once it is predicted to gain under 4 meV more in the first or 8 meV in the second, and that gain is counted. One that runs out of steps may have up to 50 meV left. The size correction (after Kumagai and Oba) uses a static permittivity of 9.8 to 10.4 by axis.", "Each charge's spin was chosen at a k-point that splits degenerate levels, and in PBEsol unless another came close there, so a higher one may be the true one. Only its likeliest places were calculated, so a lower one may have been missed. Only the nearest neighbours are listed, so longer bonds may be left out.", "Spin–orbit coupling is left out, though it is strong in the 5d shell of W, so any level or spin that involves that shell is less sure.", "The remaining notes are on the crystal's structure and ground state.", "A crystal with this formula and space group has been made, but this one began from another, predicted structure, and needn't have the same arrangement of atoms.", "The gap in r²SCAN is typically 20 to 30% too narrow, by our tests."], "caution": "Some of these results are doubtful; see the notes after them.", "values": {"host_band_gap_eV": 3.36, "stable_charges": [4, 3, 2, 1, 0], "transition_levels": [{"charges": "+4/+3", "above_valence_band_eV": 0.28, "below_conduction_band_eV": 3.08}, {"charges": "+3/+2", "above_valence_band_eV": 0.72, "below_conduction_band_eV": 2.64}, {"charges": "+2/+1", "above_valence_band_eV": 1.31, "below_conduction_band_eV": 2.05}, {"charges": "+1/0", "above_valence_band_eV": 2.07, "below_conduction_band_eV": 1.29}], "capture_of_a_carrier": {"charge_before": 2, "captures": "electron", "zero_phonon_line_eV": 2.05, "relaxation_energy_eV": 0.49, "mean_phonon_energy_meV": 72, "huang_rhys_factor": 6.8, "classical_barrier_to_nonradiative_capture_eV": 1.26, "emission_peak_if_radiative_eV": 1.56, "emission_width_at_300_K_eV": 0.47}}, "structure": {"cell": {"a": 3.078, "c": 10.076}, "sites": [["Si", "2a", 0, 0, 0], ["Si", "2b", "1/3", "2/3", 0.2501], ["C", "2a", 0, 0, 0.1874], ["C", "2b", "1/3", "2/3", 0.4381]], "relaxed_in": "r²SCAN", "starting_structure": "a calculated one from the Alexandria database"}, "ground_state": {"method": "r²SCAN", "program": "our DFT code", "energy_above_hull_meV_per_atom": 0, "magnetic_order": "none"}, "notes_on_the_results": {"notes": ["VASP then relaxed the perfect cell and nine of the defect's structures in DD-RSH-CAM, on the same lattice. The perfect cell's atoms hardly moved. The valence-band top is the perfect cell's highest level, moved by r²SCAN's step from its k-point to the true top, and the gap of 3.4 eV is DD-RSH-CAM's by our DFT code. DD-RSH-CAM's share of exact exchange falls from 100% at short range to 15% at long range, which is the inverse of the crystal's electronic permittivity, and is half way between at 0.3 Å.", "With r²SCAN, VASP also relaxed the states that are stable or nearly so in a larger supercell, of 184 atoms whose images lie 13.0 Å apart, and corrected them likewise. That changed their energies by −0.14 eV at +4, −0.08 eV at +3, −0.07 eV at +2, −0.04 eV at +1, −0.04 eV at 0, −0.01 eV at −1 and −0.08 eV at −2. DD-RSH-CAM wasn't run in that cell, and its energies at those charges are given the same changes.", "As the Fermi level rises through the gap, the defect's charge goes from +4 to +3, then +2, then +1, then 0. (+4/+3) lies 0.28 eV above the valence-band top and 3.08 eV below the conduction-band bottom. (+3/+2) lies 0.72 eV above the valence-band top and 2.64 eV below the conduction-band bottom. (+2/+1) lies 1.31 eV above the valence-band top and 2.05 eV below the conduction-band bottom. (+1/0) lies 2.07 eV above the valence-band top and 1.29 eV below the conduction-band bottom. No negative state was found to be stable in the gap (though the crossing (0/−2) lies only 0.02 eV inside the conduction band).", "Counting from the valence-band top, the study from r²SCAN's energies, in HSE06's gap of 3.1 eV, has (+4/+3) at 0.23 eV; (+3/+2) at 0.71 eV; (+2/+1) at 1.37 eV; (+1/0) at 2.04 eV. That puts (+4/+3) 2.91 eV, (+3/+2) 2.43 eV, (+2/+1) 1.77 eV and (+1/0) 1.11 eV below HSE06's conduction-band bottom.", "At a charge of +4, it has 3 C at 1.86 to 2.17 Å and 1 Si at 2.26 Å. At a charge of +3, with one unpaired electron and 66% of the atoms' spin on one W, it has 5 C at 1.98 to 2.31 Å and 3 Si at 2.25 to 2.33 Å. At a charge of +2, it has 6 C at 2.09 to 2.39 Å and 4 Si at 2.24 to 2.49 Å. At a charge of +1, with one unpaired electron and 78% of the atoms' spin on one W, it has 6 C at 2.19 to 2.31 Å and 6 Si at 2.21 to 2.55 Å. At a charge of 0, it has 6 C at 2.20 to 2.31 Å and 6 Si at 2.22 to 2.46 Å.", "The defect's own relaxation in DD-RSH-CAM gained 0.02 eV at +6, 0.03 eV at +5, 0.02 eV at +4, 0.01 eV at +3, 0.01 eV at +2, 0.02 eV at +1, 0.01 eV at 0, 0.01 eV at −1 and 0.01 eV at −2.", "At a charge of +2 the defect can capture an electron from the conduction-band bottom, which frees 2.05 eV. The atoms then move, by 2.5 amu^½ Å in mass-weighted distance, and give 0.49 eV to phonons, so the emission peaks at 1.56 eV. Of that relaxation, 0.10 eV is the correction for the cell's size, mostly for the ions' polarisation beyond it. The motion and its forces are only those within the cell. By the forces that set off that motion, the phonons' mean energy is 72 meV, and so the Huang–Rhys factor is 6.8. That makes the band 0.44 eV wide at half its height in the cold, and 0.47 eV at 300 K. The two states' parabolas cross 1.3 eV up, which is the classical barrier to capture without light. Any error in DD-RSH-CAM's gap passes into these energies. Stiff modes rule the phonons' mean energy, so the Huang–Rhys factor is a lower bound. This isn't the light of a transition within W's own d or f shells, which wasn't calculated. This hybrid's light wasn't checked against measurement.", "Where W has a partly filled d or f shell, its levels are less sure, since its starting structures and spins come from semilocal functionals, and a hybrid too can misplace such a shell. That near the valence-band top, and at so high a charge, (+4/+3) may not lie in the gap at all, given the error of the correction for the cell's size.", "In r²SCAN another spin lay about as low at a charge of +2. The hybrid may not have been run with that spin, so such a charge may be more stable than it seems here.", "The functionals r²SCAN, HSE06 and DD-RSH-CAM agree that this defect can turn positive (a donor level), and that it is stable at a charge of +4, +3, +2, +1 and 0. A level counts here however deep it is, and needn't dope the crystal. Of the levels that can be compared, (+2/+1) differs most: r²SCAN, HSE06 and DD-RSH-CAM put it 44%, 39% and 39% of the way up their gaps, and differ by 5% of the gap. These results aren't independent: each hybrid starts from r²SCAN's structures and spins and tries no other charge, and r²SCAN takes HSE06's band edges.", "Across a series of dopants between the atoms in this crystal, r²SCAN, HSE06 and DD-RSH-CAM mostly agree on the trend of the levels that all three give as values. Among 19 dopants, 210 pairs of those levels have the same charges and lie at least 5% of the gap apart in some functional, and all three put 181 of these pairs in the same order. That leaves out any level that one of them doesn't settle, on which they may agree less. On whether a dopant can turn positive, negative, both or neither anywhere in the gap, they agree for 19 of the 19 whose stable charges all three give."]}, "run_times": {"this_property": ["Our DFT code, r²SCAN DFPT permittivity and Born charges with their ground state (8 atoms, 192 k-points, further k-points of its own for the field's response): 10 s on 4 vCPUs (AMD EPYC).", "Our DFT code, RPA@r²SCAN dielectric matrix at one q-point with its ground state (8 atoms, 9 k-points, 742 empty bands, 150 eV screening cutoff): 9 s on 4 vCPUs (AMD EPYC).", "Our DFT code, DD-RSH-CAM single point (8 atoms, 192 k-points): 10 s on 16 vCPUs (AMD EPYC).", "Our DFT code, DD-RSH-CAM's screened stand-in single point with band energies (8 atoms, 192 k-points, bands at 2 k-points): 21 s on 16 vCPUs (AMD EPYC).", "Our DFT code, r²SCAN single point (8 atoms, 192 k-points): 10 s on 4 vCPUs (Intel Xeon).", "Our DFT code, HSE06 single point with band energies (8 atoms, 192 k-points, bands at 2 k-points): 10 s on 16 vCPUs (Intel Xeon).", "Our DFT code, r²SCAN single point with band energies (8 atoms, 300 k-points, bands at 4 k-points): 7 s on 4 vCPUs (Intel Xeon).", "Our DFT code, r²SCAN DFPT Γ-point phonons, permittivity and Born charges with their ground state (8 atoms, 192 k-points, further k-points of its own for the field's response): 13 s on 16 vCPUs (Intel Xeon).", "pydefect, finite-size charge corrections, 64 runs: 2 to 3 s each on 4 vCPUs, summing to 2.7 min.", "Its runs, timed or not, include those on the perfect crystal, and the semilocal search for the defect's structures."]}}